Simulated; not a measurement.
{"formula": "Bi3In4S10", "space_group": "P-1", "property": "point defect", "of": {"defect": "P on S's site", "site": ["S", "2i", 0.3686, 0.5193, 0.8976]}, "method": {"name": "HSE06 supercell at one k-point, with the atoms held where r²SCAN left them after a search in PBEsol, and corrected for its size", "program": "VASP 6.6.1, with our DFT code for the band gap and the permittivities, and pydefect 0.10.1 for the correction"}, "notes": ["Charges from +3 to −1 were calculated, in a supercell of 136 atoms whose images lie 14.0 Å apart. There, at one mean-value k-point, away from Γ, VASP relaxed 18 defect structures with PBEsol, and then, with r²SCAN, the best at each charge that the defect held. A relaxation stops, often at its first step in the second functional, once it is predicted to gain under 4 meV more in the first or 8 meV in the second, and that gain is counted. One that runs out of steps may have up to 50 meV left. The size correction (after Kumagai and Oba) uses a static permittivity of 32 to 62 by axis. Of three sites it is on the one that is lowest at a charge of −1, by 0.02 and 0.08 eV in PBEsol. Its other charges were started only there, and on another site its levels may differ. Of the 40 sites that S has, only three were calculated.", "Only the nearest neighbours are listed, so longer bonds may be left out.", "The remaining notes are on the crystal's structure and ground state.", "Without spin–orbit coupling, the gap in r²SCAN of a compound of Pb, Bi or Po can be far wider than the real one, as it is in PbTe and Bi₂Te₃.", "With spin–orbit coupling a gap in r²SCAN is usually too narrow, so it needn't be nearer the real one than the gap without."], "caution": "The crystal's structure or ground state is in some doubt; see the notes after the results.", "structure": {"cell": {"a": 7.705, "b": 11.677, "c": 17.923, "alpha": 82.18, "beta": 89.96, "gamma": 89.96}, "sites": [["Bi", "2i", 0.0764, 0.247, 0.1163], ["Bi", "2i", 0.1242, 0.4443, 0.8117], ["Bi", "2i", 0.1271, 0.3099, 0.3659], ["Bi", "2i", 0.3276, 0.751, 0.8837], ["Bi", "2i", 0.3748, 0.5397, 0.1894], ["Bi", "2i", 0.3763, 0.6893, 0.6342], ["In", "2i", 0.1254, 0.0892, 0.7618], ["In", "2i", 0.125, 0.4026, 0.5798], ["In", "2i", 0.1248, 0.957, 0.4153], ["In", "2i", 0.1286, 0.8754, 0.0598], ["In", "2i", 0.3745, 0.0435, 0.5842], ["In", "2i", 0.375, 0.5993, 0.4199], ["In", "2i", 0.3759, 0.9161, 0.2372], ["In", "2i", 0.3786, 0.1277, 0.9457], ["S", "2i", 0.1198, 0.2622, 0.9715], ["S", "2i", 0.1198, 0.4789, 0.1022], ["S", "2i", 0.1225, 0.0453, 0.2725], ["S", "2i", 0.1244, 0.6678, 0.7405], ["S", "2i", 0.1252, 0.1859, 0.6188], ["S", "2i", 0.125, 0.6173, 0.5235], ["S", "2i", 0.1253, 0.8974, 0.5603], ["S", "2i", 0.1249, 0.9797, 0.9133], ["S", "2i", 0.1261, 0.7807, 0.1971], ["S", "2i", 0.1268, 0.543, 0.3305], ["S", "2i", 0.3686, 0.5193, 0.8976], ["S", "2i", 0.3702, 0.7327, 0.0278], ["S", "2i", 0.3723, 0.9556, 0.7275], ["S", "2i", 0.3753, 0.1028, 0.4391], ["S", "2i", 0.3747, 0.2196, 0.8069], ["S", "2i", 0.3753, 0.3836, 0.4767], ["S", "2i", 0.3765, 0.0178, 0.0863], ["S", "2i", 0.3756, 0.3215, 0.257], ["S", "2i", 0.3763, 0.4563, 0.67], ["S", "2i", 0.3756, 0.8163, 0.3804]], "relaxed_in": "r²SCAN", "starting_structure": "a calculated one from the Materials Project"}, "values": {"host_band_gap_eV": 1.58, "stable_charges": [3, -1], "transition_levels": [{"charges": "+3/-1", "above_valence_band_eV": 0.59, "below_conduction_band_eV": 0.99}]}, "ground_state": {"method": "r²SCAN", "program": "our DFT code", "energy_above_hull_meV_per_atom": 9, "magnetic_order": "none"}, "notes_on_the_results": {"notes": ["VASP then ran HSE06 on six of the defect's structures and on the perfect cell, with the atoms held. Those are the states that were stable in r²SCAN or might become so, and the hybrid hasn't tested any other charge. The valence-band top is the perfect cell's highest level, moved by r²SCAN's step from its k-point to the true top, and the gap of 1.6 eV is HSE06's by our DFT code. These values leave out spin–orbit coupling, which narrows the ground state's gap by 0.28 eV.", "As the Fermi level rises through the gap, the defect's charge goes from +3 to −1. (+3/−1) lies 0.59 eV above the valence-band top and 0.99 eV below the conduction-band bottom. It takes more than one electron at once (negative U), and there the charge +2 lies 0.64 eV higher, +1 lies 0.24 eV higher and 0 lies 0.43 eV higher.", "Counting from the valence-band top, the study from r²SCAN's energies, in the same gap, has (+3/−1) at 0.55 eV.", "At a charge of −1, it has 3 Bi at 2.64 Å, where S had 3 Bi at 2.66 to 2.70 Å. At a charge of +3, it has 1 S at 2.15 Å and 3 Bi at 2.67 to 2.87 Å, where S had 3 Bi at 2.66 to 2.70 Å, and lies 0.8 Å off the site, and 3 Bi atoms have moved 0.7 to 0.9 Å off their sites.", "The remaining notes are on the crystal's structure and ground state.", "The crystal's relaxation began in space group P1 with 68 atoms in the primitive cell, and ended within 0.03 Å of the higher symmetry of space group P-1.", "The ground state's band edges weren't searched for again with spin–orbit coupling, so its gap with that may be too wide."], "on_the_method": {"known_error": "Only two deep acceptors' levels were checked, which were 0.06 and 0.13 eV deeper than measured."}}, "run_times": {"this_property": ["Our DFT code, r²SCAN single point, 2 runs (68 atoms): 26 s (8 k-points) and 80 s (30 k-points) on 16 vCPUs (Intel Xeon).", "Our DFT code, HSE06 single point with band energies (68 atoms, 4 k-points, bands at 3 k-points): 3.8 h on 32 vCPUs (Intel Xeon).", "Our DFT code, r²SCAN single point with band energies (68 atoms, 18 k-points, bands at 4 k-points): 94 s on 16 vCPUs (Intel Xeon).", "Our DFT code, r²SCAN DFPT Γ-point phonons, permittivity and Born charges with their ground state (68 atoms, 12 k-points, further k-points of its own for the field's response): 79 min on 16 vCPUs (Intel Xeon).", "pydefect, finite-size charge corrections, 48 runs: 2 to 7 s each on 4 vCPUs, summing to 2.8 min.", "Its runs, timed or not, include those on the perfect crystal, and the semilocal search for the defect's structures."]}}